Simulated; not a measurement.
{"formula": "RuGa", "space_group": "Pm-3m", "property": "relaxed structure and ground state", "method": {"name": "PBEsol", "program": "dft", "in_general": "The crystal is relaxed with density functional theory in a plane-wave PAW code, using PBEsol, a GGA functional, with spin. DFT starts from a learned potential's guess (PET-MAD or PET-OMat) where that lies near the starting structure, and from the starting structure too where the guess goes far. A few collinear magnetic orders are tried wherever a moment survives, and the relaxation keeps the starting symmetry unless such an order lowers it. All this is at 0 K, for perfectly ordered crystals, without zero-point energy, spin–orbit coupling, a Hubbard U or long-range dispersion forces."}, "values": {"volume_Å3_per_atom": 13.36, "density_g_per_cm3": 10.61, "formation_energy_eV_per_atom": -0.304, "band_gap_eV": 0.0, "magnetic_order": "none"}, "structure": {"cell": {"a": 2.99}, "sites": [["Ru", "1a", 0, 0, 0], ["Ga", "1b", 0.5, 0.5, 0.5]], "relaxed_in": "PBEsol", "starting_structure": "a measured one from the Crystallography Open Database", "before_relaxation": {"space_group": "Pm-3m", "cell": {"a": 3.01}, "sites": [["Ru", "1a", 0, 0, 0], ["Ga", "1b", 0.5, 0.5, 0.5]]}}, "measured": ["Measured at an unlisted temperature: a = 3.010 Å (Monatshefte für Chemie 94, 838, 1963; COD 1523920). The relaxed volume is 2.0% smaller."], "notes_on_the_results": {"notes": ["Relaxed RuGa: space group Pm-3m, 2 atoms in the primitive cell, 13.36 Å³ per atom, 10.61 g/cm³", "Neighbours: Ru has 8 Ga at 2.59 Å and 6 Ru at 2.99 Å. Ga has 8 Ru at 2.59 Å and 6 Ga at 2.99 Å.", "Formation energy: −0.304 eV per atom, from hcp Ru (space group P6_3/mmc) and α-Ga (space group Cmce).", "Magnetism: no moments. No lower state came from starting with parallel or opposed spins.", "Band gap (PBEsol): none, so it is a metal. The density of states at the Fermi level, averaged over about 0.1 eV, is 0.90 per eV per atom."]}, "run_times": {"this_calculation": ["PBEsol single point, 8 runs: from 1 s (2 atoms, 2,048 k-points, light settings) to 9 s (4 atoms, 1,024 k-points, spin-polarised, light settings) on 4 vCPUs (Intel Xeon), summing to 35 s.", "PBEsol relaxation, 2 runs (2 atoms, 4 steps): 7 s (3,456 k-points) and 11 s (8,788 k-points) on 4 vCPUs (Intel Xeon).", "PBEsol single point with band energies (2 atoms, 1,458 k-points, bands at 288 k-points): 3 s on 4 vCPUs (Intel Xeon).", "Together these used 3.7 vCPU-minutes."]}}